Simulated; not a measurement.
{"formula": "Bi2Mo2O9", "space_group": "P2_1/c", "property": "the electronic and static permittivities, Born charges and optical vibrations at Γ", "method": {"name": "the dielectric response, starting from the crystal as relaxed in r²SCAN", "program": "our DFT code", "run_in": "r²SCAN", "as_run": ["Our DFT code calculated the response to a field and the vibrations at Γ by perturbation theory in r²SCAN, for the relaxed crystal."], "by_quantity": ["birefringence: r²SCAN, of the electrons alone, at long wavelengths; in size", "refractive index: r²SCAN, of the electrons alone, at long wavelengths"], "in_general": "Perturbation theory gives the electronic permittivity and, except in most magnets, the Born charges. Where it can't take the ground state's functional, another stands in. Harmonic vibrations give the ions' part. Against measurements, r²SCAN's electronic permittivity was typically 5% off (HSE06's 2%), at worst 31% high or 66% low, and the top frequency 3%. Across 120 crystals, r²SCAN's static permittivity was typically 4% off below 20, and 21% above. Our DFT code gives the electrons' response and force constants. A repeat uses VASP. Our own scripts take slopes where runs give only forces or Berry phases, impose symmetry and sum rules, find the modes, and apply Gonze and Lee's formulas."}, "notes": ["Our DFT code calculated the response to a field and the vibrations at Γ by perturbation theory in r²SCAN, for the relaxed crystal."], "caution": "Some of these results are doubtful; see the notes after them.", "structure": {"cell": {"a": 11.875, "b": 10.834, "c": 16.846, "beta": 134.59}, "sites": [["Bi", "4e", 0.0036, 0.1232, 0.2438], ["Bi", "4e", 0.3394, 0.6219, 0.2527], ["Bi", "4e", 0.3455, 0.6231, 0.6038], ["Bi", "4e", 0.3571, 0.1205, 0.5998], ["Mo", "4e", 0.0042, 0.6259, 0.921], ["Mo", "4e", 0.0069, 0.6283, 0.5889], ["Mo", "4e", 0.3277, 0.6225, 0.9172], ["Mo", "4e", 0.3373, 0.1323, 0.9206], ["O", "4e", 0.0817, 0.2427, 0.6798], ["O", "4e", 0.0824, 0.5073, 0.8993], ["O", "4e", 0.0925, 0.0075, 0.9067], ["O", "4e", 0.0981, 0.7425, 0.6953], ["O", "4e", 0.1372, 0.2057, 0.0364], ["O", "4e", 0.1491, 0.0549, 0.5988], ["O", "4e", 0.157, 0.5645, 0.6014], ["O", "4e", 0.1687, 0.6876, 0.0577], ["O", "4e", 0.207, 0.5126, 0.8088], ["O", "4e", 0.2158, 0.2536, 0.8984], ["O", "4e", 0.2177, 0.743, 0.9086], ["O", "4e", 0.2246, 0.0122, 0.8218], ["O", "4e", 0.4297, 0.5451, 0.0437], ["O", "4e", 0.443, 0.067, 0.0559], ["O", "4e", 0.4541, 0.692, 0.9066], ["O", "4e", 0.4586, 0.1866, 0.9044], ["O", "4e", 0.4672, 0.7366, 0.7529], ["O", "4e", 0.4735, 0.0074, 0.7478]], "relaxed_in": "r²SCAN", "starting_structure": "a measured one from the Crystallography Open Database"}, "values": {"electronic_permittivity": 4.95, "static_permittivity": null, "refractive_index": 2.226, "birefringence": 0.047, "lowest_optical_vibration_at_Γ_in_cm⁻¹": 35, "highest_vibration_at_Γ_without_the_longitudinal_shift_in_cm⁻¹": 922, "highest_vibration_at_Γ_with_the_longitudinal_shift_in_cm⁻¹": 925}, "notes_on_the_results": {"notes": ["Electronic permittivity ε∞, with the ions held: 5.04 along b, and from 4.83 to 4.99 in the plane of a and c, with a mean of 4.95. Well below the gap and above the vibrations, the mean gives a refractive index of 2.226, and the birefringence is 0.047.", "Born charges in e, as means over directions, with their range over an element's sites: Bi +4.99 to +6.03, Mo +4.92 to +5.29, O −2.63 to −1.73.", "The static permittivity is too unsure to count as a result. A polar vibration, at 47 cm⁻¹, is too near zero to tell whether the crystal would distort, since for such a vibration a real frequency under 60 cm⁻¹ can't be told from an imaginary one. As calculated, the static permittivity would be 36.3 along b, and from 28.0 to 41.0 in the plane of a and c, with a mean of 35.1. The lowest vibration that adds 0.1 or more is at 35 cm⁻¹ (kinetic energy 81% Bi). The polar vibrations' mean frequency, weighted by what each adds and taken over inverse squares, is only roughly 70 cm⁻¹.", "Optical vibrations at Γ, without the longitudinal shift, run from 35 to 922 cm⁻¹, and number 309. The lowest one's kinetic energy is 81% Bi, and the highest one's 85% O and 15% Mo. With the field that a long polar wave brings, the highest frequency in any direction is 925 cm⁻¹."], "on_the_method": {"caveats": ["The static permittivity is too unsure to count as a result. A polar vibration, at 47 cm⁻¹, is too near zero to tell whether the crystal would distort, since for such a vibration a real frequency under 60 cm⁻¹ can't be told from an imaginary one."]}}, "run_times": {"this_calculation": ["Our DFT code, r²SCAN DFPT Γ-point phonons, permittivity and Born charges with their ground state (104 atoms, 8 k-points, further k-points of its own for the field's response): 86 min on 16 vCPUs (Intel Xeon)."]}}